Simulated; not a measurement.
{"formula": "Ba3SiS5", "space_group": "Pnma", "property": "band gap", "method": {"name": "HSE06, without phonons or spin–orbit coupling, but for the values that name the coupling", "program": "dft", "known_error": "In our tests on 150 semiconductors to which it gave 1 to 4 eV, HSE06 missed the measured gap by 0.3 eV on average, and was up to about 1 eV too narrow in ionic ones."}, "values": {"band_gap_eV": 3.82, "gap_type": "direct", "valence_top_at": "Γ", "conduction_bottom_at": "Γ", "least_direct_gap_eV": 3.82, "band_gap_with_spin_orbit_eV": 3.8}, "structure": {"cell": {"a": 11.941, "b": 9.478, "c": 8.545}, "sites": [["Ba", "4c", 0.0225, 0.25, 0.1128], ["Ba", "8d", 0.1815, 0.0193, 0.5763], ["Si", "4c", 0.4024, 0.25, 0.8062], ["S", "4c", 0.2266, 0.25, 0.8497], ["S", "4c", 0.2664, 0.25, 0.3178], ["S", "4c", 0.4946, 0.25, 0.0161], ["S", "8d", 0.0554, 0.5644, 0.1851]], "relaxed_in": "r²SCAN+rVV10", "starting_structure": "a measured one from the Crystallography Open Database"}, "ground_state": {"method": "r²SCAN+rVV10", "program": "dft", "energy_above_hull_meV_per_atom": 0, "band_gap_eV": 3.21, "magnetic_order": "none"}, "notes_on_the_results": {"notes": ["The gap with spin–orbit coupling is HSE06's, less the 0.02 eV that the coupling takes from the gap in r²SCAN on this structure."]}, "run_times": {"this_property": ["HSE06 single point (36 atoms, 8 k-points): 20 s on 32 vCPUs (AMD EPYC).", "r²SCAN single point (36 atoms, 12 k-points): 18 s on 4 vCPUs (AMD EPYC).", "r²SCAN single point (36 atoms, 54 k-points): 14 s on 16 vCPUs (AMD EPYC).", "r²SCAN single point with band energies, 2 runs (36 atoms, 12 k-points): 11 s (bands at 4 k-points) and 34 s (bands at 47 k-points) on 16 vCPUs (AMD EPYC).", "r²SCAN+SOC single point with band energies (36 atoms, 12 k-points, with a search for the band edges over many further k-points): 85 s on 16 vCPUs (AMD EPYC).", "Together these used 50 vCPU-minutes.", "Of these, the runs added for a study of the band edges with spin–orbit coupling (methods run: r²SCAN, r²SCAN+SOC) used 40 vCPU-minutes.", "A calculation may also rest on runs that weren't added for it."]}}